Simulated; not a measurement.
{"material": "amorphous Ta₅₈Pb₃₁Ge₁₁ oxide", "family": "optical oxide films and glasses", "design": {"base": "Ta", "second": "Ge", "second_percent": 11, "third": "Pb", "third_percent": 31, "fourth": null, "fourth_percent": 0}, "nominal_atomic_percent": {"Ge": 3.69, "O": 66.44, "Pb": 10.4, "Ta": 19.46}, "method": "One cell of this glass, which learned potentials quenched from the melt and DFT then relaxed. One cell's values scatter about the glass's. Springs kept the hot anions from pairing. So fast a quench leaves more disorder than a real glass has, and the composition may really crystallise or unmix. VASP then calculated the cells in r²SCAN+rVV10 at one k-point, without spin. A cell counts as relaxed if no force is over 0.15 eV/Å. A learned potential proposes how the ions follow a strain or a field, and directions in which it slides are pinned. That can leave one cell's modulus a fifth too high. The moduli are Voigt's averages, an upper bound. Neighbours are counted within 1.32 times the cation's usual distance to its three nearest anions, and their means are over the cations. The mean bond length averages each kind of bond's median. The formation energy is from the elements' crystals and molecules, whose runs had their own cutoff and k-meshes, with no correction. The electrons' responses are plain r²SCAN's. The spectrum is of independent electrons on a finer mesh, with the empty bands raised by HSE06's shift. Tauc's line is fitted where α is 30,000 to 200,000 per cm, and no gap is given where it ends well below the cells' lowest transitions. The index is at 633 nm, from ε∞ in a finite field, with that spectrum's dispersion.", "check_against_measurements": {"summary": "Against measurements on dense films and bulk glasses of oxides and oxynitrides, this method's mean error, and its root-mean-square error in a change, were: density 1% low and 5% (45 cases); Young's modulus 18% low and 21% (29 cases); index 1% high and 3% (34 cases); dielectric constant κ 3% low and 37% (76 cases); Tauc gap 13% low and 23% (31 cases, and 1 with no value). Over amorphous materials of all sorts, they were 1% high and 2% for 50 bond lengths, and 1% high and 13% for 53 coordination numbers. No formation energy or thermal conductivity was compared.", "properties": {"density": {"bar": "met", "least_change_taken_as_resolved": "12%"}, "Young's modulus": {"bar": "missed, with an error in a change of 21% (23% among films), against a bar of 11% and 64% for predicting no change", "least_change_taken_as_resolved": "26%"}, "refractive index": {"bar": "missed, with an error in a change of 4.1% among films, against a bar of 3.5% and 19% for predicting no change", "least_change_taken_as_resolved": "7%"}, "dielectric constant κ": {"bar": "missed, with an error in a change of 37% (45% among films), against a bar of 15% and 90% for predicting no change", "least_change_taken_as_resolved": "57%"}, "Tauc gap": {"bar": "missed, with an error in a change of 23%, against a bar of 9% and 39% for predicting no change", "least_change_taken_as_resolved": "26%"}, "mean bond length": {"bar": "missed, with an error in a change of 2.7% among films, against a bar of 2% and 22% for predicting no change", "least_change_taken_as_resolved": "4%"}, "mean coordination number": {"bar": "missed, with an error in a change of 13% (15% among films), against a bar of 10% and 69% for predicting no change", "least_change_taken_as_resolved": "17%"}}}, "atoms_in_the_cell": {"Ge": 4, "O": 69, "Pb": 11, "Ta": 20}, "density_g_per_cm3": 7.385, "youngs_modulus_gpa": 59.91, "mean_coordination": 5.686, "mean_bond_length_angstrom": 2.134, "formation_energy_ev_per_atom": -2.548, "static_dielectric_constant": 17.493, "refractive_index": 2.083, "tauc_gap_ev": 4.364, "bulk_modulus_gpa": 45.178, "shear_modulus_gpa": 23.421, "electronic_dielectric_constant": 4.143, "hse06_gap_between_levels_at_gamma_ev": 4.467, "failures": [], "structure_from_the_learned_potential": {"cubic_cell_side_angstrom": 11.912, "positions_angstrom": {"Ge": [[2.461, 10.856, 10.004], [8.493, 2.195, 11.795], [3.911, 8.186, 4.452], [4.23, 4.38, 6.891]], "O": [[5.338, 7.794, 8.422], [10.664, 9.307, 4.027], [0.7, 2.047, 10.005], [2.471, 4.292, 7.123], [6.977, 6.385, 1.051], [3.173, 3.715, 0.85], [5.562, 7.61, 4.136], [2.163, 1.643, 7.642], [8.089, 3.862, 0.363], [9.023, 11.169, 2.45], [9.698, 4.914, 6.541], [1.257, 11.171, 11.254], [6.573, 8.794, 6.387], [10.108, 10.803, 7.615], [10.583, 9.261, 1.476], [4.181, 6.873, 11.112], [8.658, 10.406, 11.547], [3.472, 9.453, 10.3], [8.125, 0.565, 6.642], [3.486, 2.935, 9.403], [3.206, 9.423, 1.118], [10.117, 11.721, 4.654], [7.359, 6.189, 6.588], [2.714, 7.569, 3.397], [9.618, 6.387, 1.675], [5.624, 10.985, 0.638], [7.617, 8.937, 1.393], [10.288, 2.389, 5.906], [1.177, 1.634, 0.76], [1.326, 4.076, 3.189], [3.821, 9.911, 3.98], [0.155, 0.46, 6.621], [6.174, 8.875, 10.882], [2.202, 6.474, 1.089], [10.266, 2.055, 11.902], [1.633, 10.644, 8.469], [3.845, 11.729, 7.251], [3.835, 7.754, 6.121], [4.707, 2.691, 6.911], [7.27, 5.627, 3.351], [0.102, 3.535, 7.703], [0.394, 0.247, 3.462], [3.489, 0.356, 9.923], [7.685, 0.94, 0.738], [0.147, 7.304, 2.541], [2.454, 0.786, 5.067], [5.069, 5.237, 5.608], [6.374, 10.646, 3.031], [1.717, 10.323, 5.492], [9.861, 1.604, 8.273], [5.964, 1.139, 8.656], [8.286, 8.116, 3.63], [10.867, 11.502, 10.452], [5.206, 8.416, 1.71], [10.331, 6.561, 4.56], [7.927, 3.275, 7.759], [7.904, 2.4, 10.173], [3.416, 11.867, 2.463], [11.3, 11.581, 1.052], [0.131, 4.334, 0.658], [1.051, 9.901, 2.734], [10.625, 9.006, 10.365], [0.894, 8.617, 0.105], [9.25, 3.752, 2.886], [8.318, 9.036, 9.006], [4.839, 5.465, 8.126], [1.362, 4.874, 9.858], [9.906, 4.48, 9.363], [8.17, 11.738, 9.41]], "Pb": [[3.431, 1.556, 0.387], [3.253, 6.855, 9.031], [8.211, 7.988, 11.278], [11.296, 2.733, 2.489], [6.167, 9.866, 8.601], [7.32, 4.279, 5.365], [7.57, 4.59, 9.621], [1.188, 2.891, 5.575], [9.444, 7.086, 6.579], [11.392, 5.656, 10.813], [7.793, 10.131, 4.842]], "Ta": [[10.112, 3.52, 7.662], [4.132, 1.406, 8.276], [1.778, 4.69, 1.493], [11.464, 9.905, 11.807], [4.539, 8.538, 11.661], [1.682, 8.185, 1.887], [2.07, 11.308, 3.843], [1.911, 11.646, 6.849], [7.672, 10.895, 1.118], [10.889, 10.849, 2.927], [8.365, 5.016, 1.907], [1.676, 3.324, 8.893], [10.281, 7.63, 3.13], [9.537, 10.426, 9.341], [5.673, 7.152, 6.685], [10.171, 0.545, 6.362], [4.685, 10.424, 2.18], [11.85, 1.035, 11.428], [7.837, 1.372, 8.337], [6.776, 7.532, 2.56]]}}, "structure_relaxed_by_dft": {"cubic_cell_side_angstrom": 11.792, "positions_angstrom": {"Ge": [[2.291, 10.436, 9.934], [8.388, 2.221, 11.643], [3.744, 8.249, 4.454], [4.48, 4.089, 7.077]], "O": [[5.536, 7.276, 8.138], [10.578, 9.246, 4.043], [0.627, 1.988, 9.871], [2.681, 4.191, 7.259], [6.786, 6.298, 1.015], [3.278, 3.836, 0.856], [5.408, 7.568, 4.121], [2.154, 1.53, 7.593], [7.852, 3.779, 0.47], [8.863, 11.039, 2.466], [9.726, 5.071, 6.773], [1.084, 10.935, 11.129], [6.437, 9.008, 6.267], [9.906, 10.724, 7.401], [10.412, 9.156, 1.554], [4.196, 6.357, 10.815], [8.752, 10.191, 11.466], [3.11, 8.881, 10.183], [7.986, 0.714, 6.544], [3.389, 2.547, 9.553], [3.08, 9.404, 0.995], [10.008, 11.762, 4.548], [7.578, 6.486, 6.116], [2.504, 7.599, 3.466], [9.463, 6.382, 1.581], [5.608, 10.945, 0.514], [7.46, 8.785, 1.246], [10.122, 2.548, 5.888], [1.172, 1.636, 0.714], [1.599, 4.241, 3.179], [3.774, 9.931, 3.847], [0.114, 0.519, 6.529], [5.81, 8.559, 10.814], [2.58, 6.746, 1.013], [10.162, 2.143, 11.777], [1.473, 10.391, 8.357], [3.742, 11.39, 7.184], [3.827, 7.831, 6.122], [4.689, 2.378, 6.853], [7.138, 5.63, 3.324], [0.193, 3.492, 7.631], [0.405, 0.382, 3.359], [3.465, 11.733, 9.852], [7.678, 0.883, 0.669], [0.135, 7.111, 2.419], [2.475, 0.816, 5.046], [5.184, 5.228, 5.964], [6.302, 10.422, 2.849], [1.656, 10.228, 5.337], [9.744, 1.635, 8.24], [5.874, 0.979, 8.684], [8.186, 8.109, 3.522], [10.649, 11.435, 10.271], [5.007, 8.27, 1.677], [10.192, 6.496, 4.482], [7.867, 3.372, 7.729], [7.709, 2.465, 10.066], [3.383, 0.038, 2.325], [11.06, 11.489, 1.024], [0.368, 4.516, 0.707], [0.989, 9.911, 2.684], [10.524, 8.901, 10.062], [0.664, 8.487, 0.115], [9.217, 3.838, 2.938], [8.089, 8.958, 8.887], [4.977, 4.611, 8.675], [1.48, 4.813, 9.826], [10.07, 4.366, 9.524], [8.056, 11.65, 9.306]], "Pb": [[3.432, 1.673, 0.218], [3.348, 6.483, 8.747], [7.976, 7.777, 11.072], [11.407, 2.933, 2.425], [5.912, 9.62, 8.572], [7.929, 4.304, 5.311], [7.024, 4.739, 9.506], [1.321, 2.909, 5.574], [9.638, 7.264, 6.522], [11.403, 5.793, 10.735], [7.683, 10.252, 4.753]], "Ta": [[10.072, 3.573, 7.841], [4.042, 1.129, 8.28], [2.012, 4.935, 1.518], [11.104, 9.806, 11.638], [4.217, 8.002, 11.58], [1.54, 8.23, 1.865], [2.089, 11.325, 3.742], [1.806, 11.438, 6.786], [7.584, 10.765, 1.077], [10.759, 10.818, 2.929], [8.23, 4.993, 1.901], [1.711, 3.247, 8.873], [10.13, 7.619, 3.056], [9.389, 10.319, 9.136], [5.82, 7.211, 6.293], [10.016, 0.705, 6.277], [4.575, 10.33, 1.957], [11.672, 1.016, 11.306], [7.688, 1.446, 8.29], [6.643, 7.485, 2.513]]}}, "run_times": ["melt and quench on the learned potential PET-MAD-S 1.6 (with VASP's single points, to correct its pressure), 6 runs (101 to 104 atoms): 8,471 to 11,516 s each on 4 vCPUs (AMD EPYC).", "r²SCAN+rVV10 relaxation in VASP, 6 runs (101 to 104 atoms): 1,414 to 4,943 s each on 16 vCPUs (AMD EPYC, Intel Xeon).", "r²SCAN response to a field in VASP, 4 runs (101 to 104 atoms): 1,545 to 4,939 s each on 16 vCPUs (AMD EPYC, Intel Xeon).", "r²SCAN response to a field in VASP (again, by damped steps, as the Born charges had missed their sum rule), 4 runs (101 to 104 atoms): 2,943 to 10,040 s each on 16 vCPUs (AMD EPYC, Intel Xeon).", "r²SCAN+rVV10 force constants in VASP, 4 runs (101 to 104 atoms): 984 to 2,334 s each on 16 vCPUs (AMD EPYC, Intel Xeon).", "r²SCAN+rVV10 elastic constants in VASP, 6 runs (101 to 104 atoms): 1,687 to 3,478 s each on 16 vCPUs (AMD EPYC, Intel Xeon).", "HSE06 levels in VASP, 4 runs (101 to 104 atoms): 395 to 584 s each on 16 vCPUs (AMD EPYC).", "r²SCAN optical spectrum in VASP, 4 runs (101 to 104 atoms): 680 to 1,572 s each on 16 vCPUs (AMD EPYC, Intel Xeon)."]}